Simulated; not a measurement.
{"formula": "CuInTeS", "space_group": "Cc", "property": "Seebeck coefficient against doping and temperature", "of": {"carriers": "holes"}, "method": {"name": "Boltzmann equation at a constant relaxation time, on HSE06's bands with spin–orbit coupling, as our own script fitted them to its levels and r²SCAN's", "program": "The DFT code and BoltzTraP2 26.3.1", "known_error": "In our tests on 16 doped crystals with gaps under 1 eV in r²SCAN, it missed 66 measured coefficients by 20 μV/K in the median, and nine in ten by under 70."}, "notes": ["BoltzTraP2 interpolated the bands from 432 k-points that symmetry leaves distinct, and misses further points near the edges by about 1 meV.", "Each mass is that of one parabolic band with as many holes and the same conductivity or Seebeck coefficient.", "The values without an axis are for grains of all orientations side by side. In so low a symmetry the axes are the conductivity's principal ones, which are found anew at each doping and temperature.", "While one sign of carrier conducts, the coefficient depends on how the relaxation time changes with energy, and not on its length. The second set of values has scattering in proportion to the density of states, which in doped crystals missed measurements by more, nearly always falling short, and sometimes had the wrong sign.", "Doping only moves the Fermi level in the static crystal's bands, which is crude at 10²¹ per cm³. Phonon drag and polarons are left out, and whether the crystal can be so doped or so heated isn't calculated.", "The remaining notes are on the crystal's structure and ground state.", "r²SCAN+rVV10 puts Cu's and Ag's filled d levels too high, so such a compound's gap is typically 0.6 to 1.1 eV too narrow, and can close."], "caution": "Some of these results are doubtful; see the notes after them.", "values": {"net_doping_per_cm3": [1e+18, 1e+19, 1e+20, 1e+21], "seebeck_coefficient_microvolt_per_K": {"300 K": [437, 249, 123, 48], "600 K": [584, 389, 216, 93], "900 K": [651, 470, 282, 130]}, "seebeck_coefficient_with_scattering_by_density_of_states_microvolt_per_K": {"300 K": [358, 167, 41, 13], "600 K": [471, 277, 113, 33], "900 K": [309, 350, 173, 54]}, "seebeck_coefficient_by_axis_microvolt_per_K": {"best conducting": {"300 K": [431, 242, 116, 44], "600 K": [572, 378, 206, 87], "900 K": [643, 458, 271, 124]}, "second": {"300 K": [435, 247, 122, 49], "600 K": [583, 389, 218, 95], "900 K": [650, 472, 285, 132]}, "third": {"300 K": [470, 281, 144, 53], "600 K": [616, 420, 240, 103], "900 K": [670, 495, 304, 141]}}, "conductivity_over_relaxation_time_1e18_per_ohm_m_s": {"300 K": [0.049, 0.47, 3.8, 32], "600 K": [0.039, 0.39, 3.6, 31], "900 K": [0.035, 0.34, 3.3, 29]}, "conductivity_over_relaxation_time_by_axis_1e18_per_ohm_m_s": {"best conducting": {"300 K": [0.084, 0.8, 6.1, 45], "600 K": [0.062, 0.61, 5.5, 43], "900 K": [0.052, 0.52, 4.9, 40]}, "second": {"300 K": [0.043, 0.41, 3.2, 28], "600 K": [0.034, 0.33, 3.1, 27], "900 K": [0.03, 0.3, 2.9, 26]}, "third": {"300 K": [0.021, 0.21, 2.1, 23], "600 K": [0.022, 0.22, 2.2, 22], "900 K": [0.022, 0.22, 2.2, 22]}}, "undoped_seebeck_coefficient_microvolt_per_K": {"600 K": -567, "900 K": -376}, "undoped_seebeck_coefficient_with_scattering_by_density_of_states_microvolt_per_K": {"600 K": -843, "900 K": -561}, "undoped_seebeck_coefficient_by_axis_microvolt_per_K": {"best conducting": {"600 K": -469, "900 K": -316}, "second": {"600 K": -608, "900 K": -409}, "third": {"600 K": -664, "900 K": -424}}, "undoped_conductivity_over_relaxation_time_1e18_per_ohm_m_s": {"600 K": 0.00019, "900 K": 0.0094}, "undoped_conductivity_over_relaxation_time_by_axis_1e18_per_ohm_m_s": {"best conducting": {"600 K": 0.00023, "900 K": 0.011}, "second": {"600 K": 0.00018, "900 K": 0.0092}, "third": {"600 K": 0.00015, "900 K": 0.0077}}, "undoped_carriers_of_each_sign_per_cm3": {"600 K": 820000000000000.0, "900 K": 4.6e+16}, "fermi_level_below_the_valence_band_top_eV": {"300 K": [-0.07, 0.0, 0.09, 0.3], "600 K": [-0.2, -0.08, 0.06, 0.28], "900 K": [-0.37, -0.19, 0.0, 0.25]}, "conductivity_mass_in_electron_masses": {"300 K": [0.57, 0.6, 0.74, 0.89], "600 K": [0.72, 0.73, 0.78, 0.92], "900 K": [0.82, 0.82, 0.84, 0.97]}, "seebeck_mass_in_electron_masses": {"300 K": [0.65, 0.68, 1.0, 1.6], "600 K": [1.0, 1.0, 1.2, 1.7], "900 K": [1.3, 1.3, 1.4, 1.7]}, "highest_power_factor_over_relaxation_time_1e10_W_per_m_K2_s": {"300 K": 7.6, "600 K": 27, "900 K": 49}, "doping_at_that_power_factor_per_cm3": {"300 K": 4e+20, "600 K": 1e+21, "900 K": 1e+21}, "seebeck_coefficient_at_that_power_factor_microvolt_per_K": {"300 K": 77, "600 K": 93, "900 K": 130}, "with_a_coefficient_of_at_least_100_microvolt_per_K": {"highest_power_factor_over_relaxation_time_1e10_W_per_m_K2_s": {"300 K": 7.0, "600 K": 26}, "doping_at_that_power_factor_per_cm3": {"300 K": 2e+20, "600 K": 8e+20}, "seebeck_coefficient_at_that_power_factor_microvolt_per_K": {"300 K": 100, "600 K": 101}}, "gap_of_these_bands_eV": 1.0}, "structure": {"cell": {"a": 8.259, "b": 8.261, "c": 7.165, "beta": 125.06}, "sites": [["Cu", "4a", 0, 0.0969, 0], ["In", "4a", 0.0433, 0.3608, 0.5004], ["Te", "4a", 0.379, 0.1437, 0.2488], ["S", "4a", 0.4136, 0.3882, 0.7514]], "relaxed_in": "r²SCAN+rVV10", "starting_structure": "a calculated one from the Open Quantum Materials Database"}, "ground_state": {"method": "r²SCAN+rVV10", "program": "dft", "energy_above_hull_meV_per_atom": 23, "magnetic_order": "none"}, "notes_on_the_results": {"notes": ["The bands are r²SCAN's, corrected by a fit to HSE06's own levels at 66 k-points. Near the edges the fit misses a point that is left out of it by about 8 meV, on average.", "The bands have a gap of 1.00 eV, against a gap of 0.43 eV in r²SCAN with spin–orbit coupling.", "Within 0.3 eV of their top, the valence bands have maxima at a point near k = (0.01, 0.04, −0.02) (one valley, in one spin–orbit branch). Here k is in the reciprocal axes of the conventional cell. Near the valence band's top the fit misses one of HSE06's own levels by 27 meV, so a valley there may be only the fit's, and the holes' masses and coefficients may be well off. Valleys with a barrier of under 15 meV between them count as one. Where the coupling parts the spins, a valley that is named for a point may lie beside it.", "The undoped crystal's own electrons and holes change the coefficient by 10 μV/K or more up to 10¹⁸ per cm³ at 900 K, and the second set's often at heavier doping and lower temperature too. Those values hang on the gap, and on giving electrons and holes the same relaxation time.", "The undoped values hang on the gap, and the coefficient above all on the assumption that electrons and holes have the same relaxation time. At 600 and 900 K they hold only for a perfect crystal, since a real one's defects can outnumber so few carriers. At 600 K the coefficient can be tens of μV/K off, since the sums count no state over 18 kT from the Fermi level. At 300 K the gap is too wide for the sums to give them.", "The highest power factor is sought among the dopings of 10¹⁷ to 10²¹ per cm³ that give the coefficient the carriers' own sign, and leave the Fermi level within 0.5 eV of the gap. At 600 and 900 K it is still rising at one of those limits. At 300 and 600 K its coefficient is under 100 μV/K in size, so the carriers' own conduction of heat would leave a poor thermoelectric."]}, "run_times": {"this_property": ["r²SCAN single point, 2 runs (8 atoms): 14 s (60 k-points) and 25 s (200 k-points) on 4 vCPUs (AMD EPYC).", "r²SCAN single point with band energies (8 atoms, 128 k-points, bands at 172 k-points): 15 s on 16 vCPUs (Intel Xeon).", "r²SCAN single point with band energies (8 atoms, 128 k-points, bands at 5 k-points): 21 s on 4 vCPUs (AMD EPYC).", "r²SCAN+SOC single point with band energies, 9 runs (8 atoms, 100 k-points): from 18 s (bands at 8 k-points) to 56 s (bands at 88 k-points) on 16 vCPUs (AMD EPYC), summing to 5.5 min.", "Gaussian-process model of a hybrid's correction to the bands, 4 runs: 3 to 4 s each on 4 vCPUs (AMD EPYC), summing to 14 s.", "HSE06+SOC single point with band energies, 3 runs (8 atoms, 16 k-points, light settings): from 3.8 min (bands at 18 k-points) to 4.1 min (bands at 22 k-points) on 16 vCPUs (AMD EPYC), summing to 12 min.", "BoltzTraP2, band interpolation and Boltzmann transport (8 atoms, 10 bands, 432 irreducible k-points): 28 s on 4 vCPUs (AMD EPYC).", "BoltzTraP2, band interpolation and search for valleys (8 atoms, 10 bands, 432 irreducible k-points): 24 s on 4 vCPUs (AMD EPYC).", "Together these used 4.8 vCPU-hours."]}}